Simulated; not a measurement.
{"formula": "SrCrF4", "space_group": "I4/mcm", "property": "band gap", "method": {"name": "HSE06, without phonons or spin–orbit coupling", "program": "dft", "known_error": "In our tests on 44 magnetic insulators of 3d metals, HSE06 missed the measured gap, mostly an edge of absorption, by 0.7 eV on average, and was usually too wide."}, "notes": ["The least direct gap is taken within one spin.", "Excitations within a partly filled d shell can absorb light far below this gap.", "Coordinates of k are in the reciprocal axes of the conventional cell.", "The remaining notes are on the crystal's structure and ground state.", "r²SCAN+U can choose the wrong magnetic order, or give one to a crystal that really has none.", "With a U, an order of the d orbitals can distort a crystal far more than it really does."], "caution": "The crystal's structure or ground state is in some doubt; see the notes after the results.", "values": {"band_gap_eV": 4.35, "gap_type": "between opposite spins", "valence_top_at": "zone-boundary point k = (0.5, 0.5, 0)", "conduction_bottom_at": "Γ", "least_direct_gap_eV": 4.97, "least_direct_gap_at": "Γ", "sizes_of_the_largest_moments_within_atomic_spheres_μB": {"Cr": 3.09}}, "structure": {"cell": {"a": 5.688, "c": 10.878}, "sites": [["Sr", "4a", 0, 0, 0.25], ["Cr", "4d", 0, 0.5, 0.5], ["F", "16l", 0.176, 0.676, 0.126]], "relaxed_in": "r²SCAN+U (U = 1 eV on Cr)", "starting_structure": "a calculated one from the Materials Project"}, "ground_state": {"method": "r²SCAN+U", "program": "dft", "energy_above_hull_meV_per_atom": 0, "band_gap_eV": 3.21, "magnetic_order": "ferromagnetic", "kind_of_order_is_decided_in_this_method": false}, "notes_on_the_results": {"notes": ["The valence top is in the majority spin, and the conduction bottom in the other.", "The remaining notes are on the crystal's structure and ground state.", "The crystal's relaxation moved far from the starting structure.", "Learned potentials relaxed some other structures of this formula and put them higher, and DFT didn't calculate them, so one may still be lower.", "The lowest calculated mixture of competing phases rests on the fitted energy of Cr, with which that metal's compounds are usually off by 0.1 eV for each of its atoms, and seldom by over 0.3. Alloys and other metal-rich compounds of Cr are left out in r²SCAN+U, and one of them might lower the mixture.", "The magnetic order is undecided, since the lowest states are too close to rank with confidence.", "The gap depends on the order: in r²SCAN+U and on the same k-points, another state, with opposed spins and no net moment, has a gap that is 0.18 eV wider."]}, "run_times": {"this_property": ["HSE06 single point with band energies (12 atoms, 32 k-points, bands at 2 k-points, spin-polarised): 40 s on 16 vCPUs (Intel Xeon)."]}}